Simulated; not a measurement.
{"formula": "ErAgS2", "space_group": "I4_1md", "property": "Raman spectrum", "method": {"name": "harmonic modes at Γ, from force constants, Born charges and Raman tensors by perturbation theory in r²SCAN, with Placzek's formula for a powder's areas at 532 nm and 300 K, off resonance", "program": "Our DFT code, with our own scripts for the modes, their symmetries and their areas", "known_error": "In our tests on 40 insulators, half of 110 measured Raman lines were met within 1.4%, and nine in ten within 7%."}, "notes": ["Strongest means of largest area. Widths aren't calculated, and a narrow line may stand taller.", "Only a few kinds of bond are examined in naming a mode's motion, so it may also stretch others.", "Our tests of these vibrations against measurement had no crystal with a partly filled 4f shell in the core.", "Stability away from Γ wasn't calculated.", "The remaining notes are on the crystal's structure and ground state.", "A real form can lie above another if it is made at high pressure or temperature. DFT can also misrank two forms, as r²SCAN puts rutile above anatase, and hcp Co above bcc.", "Er is calculated as trivalent, with its 4f electrons held in the core, so their moment and levels are left out. Its PAW file is pslibrary's, regenerated with an added f projector that was set by agreement with VASP.", "r²SCAN puts Cu's and Ag's filled d levels too high, so such a compound's gap is typically 0.6 to 1.1 eV too narrow, and can close."], "caution": "Some of these results are doubtful; see the notes after them.", "values": {"lines_allowed_by_symmetry": 14, "strongest_line_cm-1": null, "strongest_line_percent_of_area": null, "strongest_line_efficiency_1e-9_per_cm_per_sr": null, "total_efficiency_1e-9_per_cm_per_sr": null, "lines": [{"frequency_cm-1": 9, "symmetry": "E", "area_percent_of_strongest": null, "kinetic_energy_and_motion": "Ag 87%"}, {"frequency_cm-1": 36, "symmetry": "E", "area_percent_of_strongest": null, "kinetic_energy_and_motion": "Ag 65%, Er 27%"}, {"frequency_cm-1": 45, "symmetry": "B1", "area_percent_of_strongest": null, "kinetic_energy_and_motion": "Ag 99%"}, {"frequency_cm-1": 47, "symmetry": "A1", "area_percent_of_strongest": null, "kinetic_energy_and_motion": "Ag 68%, Er 24%"}, {"frequency_cm-1": 65, "symmetry": "E", "area_percent_of_strongest": null, "kinetic_energy_and_motion": "Er 95%"}, {"frequency_cm-1": 108, "symmetry": "B1", "area_percent_of_strongest": null, "kinetic_energy_and_motion": "Er 95%"}, {"frequency_cm-1": 142, "symmetry": "E", "area_percent_of_strongest": null, "kinetic_energy_and_motion": "S 89%; stretches Ag–S"}, {"frequency_cm-1": 178, "symmetry": "E", "area_percent_of_strongest": null, "kinetic_energy_and_motion": "S 86%; stretches Ag–S"}, {"frequency_cm-1": 184, "symmetry": "A1", "area_percent_of_strongest": null, "kinetic_energy_and_motion": "S 74%, Er 26%; stretches Er–S"}, {"frequency_cm-1": 237, "symmetry": "A1", "area_percent_of_strongest": null, "kinetic_energy_and_motion": "S 99%; stretches Er–S"}, {"frequency_cm-1": 243, "symmetry": "B1", "area_percent_of_strongest": null, "kinetic_energy_and_motion": "S 98%; stretches Er–S"}, {"frequency_cm-1": 255, "symmetry": "B1", "area_percent_of_strongest": null, "kinetic_energy_and_motion": "S 97%; stretches Er–S and Ag–S"}, {"frequency_cm-1": 266, "symmetry": "E", "area_percent_of_strongest": null, "kinetic_energy_and_motion": "S 93%; stretches Er–S"}, {"frequency_cm-1": 295, "symmetry": "E", "area_percent_of_strongest": null, "kinetic_energy_and_motion": "S 96%; stretches Er–S"}], "optical_modes_by_where_symmetry_allows_them": {"Raman": "4B1", "Raman and infrared": "3A1 + 7E"}, "mean_electronic_permittivity": 6.88}, "structure": {"cell": {"a": 5.374, "c": 11.9}, "sites": [["Ag", "4a", 0, 0, 0], ["Er", "4a", 0, 0, 0.462], ["S", "4a", 0, 0, 0.2318], ["S", "4a", 0, 0, 0.6878]], "relaxed_in": "r²SCAN", "starting_structure": "a calculated one from the Materials Project"}, "ground_state": {"method": "r²SCAN", "program": "our DFT code", "energy_above_hull_meV_per_atom": 18, "magnetic_order_without_4f_moments": "none"}, "notes_on_the_results": {"notes": ["The program's own bound on the numerical error of the Raman tensors, in r²SCAN, stayed over a quarter of their largest entry on the meshes that were tried. That happens where the bands are light and the gap is narrow, and here the gap on the k-mesh is about 1.3 eV. So the lines' areas are unsettled, and nothing that rests on them counts as a value.", "Its lines under 50 cm⁻¹ aren't counted among the strongest, in the shares or in the efficiencies. They lie close to the laser's own line, and their areas go nearly as the inverse square of an unsure frequency. As calculated, and in percent of the strongest line above 50 cm⁻¹, those areas are 934 at 9, 48 at 36, 54 at 45 and 220 at 47 cm⁻¹.", "By the unsettled areas, the line of largest area above 50 cm⁻¹, at 142 cm⁻¹ and of symmetry E, has an efficiency of 319 × 10⁻⁹ per cm and steradian, and 32% of the area of all the transverse lines above 50 cm⁻¹. Together, they have 986 × 10⁻⁹ per cm and steradian.", "The line at 65 cm⁻¹ is 99% as strong as the strongest, so a small error could make them change places.", "For the three strongest lines above 50 cm⁻¹ by the unsettled areas, the sites with at least 15% of the kinetic energy are: S2 (83%) in the E line at 142 cm⁻¹; Er (95%) in the E line at 65 cm⁻¹; S2 (62%) and S1 (38%) in the A1 line at 237 cm⁻¹. An element's sites are numbered in the structure's order.", "The Raman tensors hadn't settled with the k-points and the real-space grids. Our DFT code bounds their error by 40% of the largest entry, and a strength goes as their square.", "With a least direct gap of only 2.58 eV in r²SCAN, the Raman strengths are rough, and in our test a gap of 1.2 eV gave ZnO the wrong strongest line. They grow fast as a gap narrows, so any error in the gap shows in them, and a laser of 2.33 eV that is near the real gap, or above it, gives other strengths, by resonance.", "The lowest frequency is too near zero to tell whether the crystal would distort, since for such a vibration a real one under 20 cm⁻¹ can't be told from an imaginary one.", "The polar mode at 9 cm⁻¹ is so soft that a small error in the forces would move it far.", "Polar modes are given at their transverse frequencies, with only the Raman area that is scattered within about 15 cm⁻¹ of those. Their longitudinal and oblique waves scatter at other frequencies, up to 325 cm⁻¹, and are left out of the lines, the total and the shares.", "The remaining notes are on the crystal's structure and ground state.", "The crystal lies 18 meV per atom above another structure of this formula, one built by analogy in space group Pnma."]}, "run_times": {"this_property": ["Our DFT code, r²SCAN DFPT Γ-point phonons, permittivity and Born charges with their ground state (8 atoms, 75 k-points, 144-point k-mesh for the field's response in a reduced basis, 672-point k-mesh for the sum of the electric susceptibility): 2.3 min on 16 vCPUs (AMD EPYC).", "Our DFT code, r²SCAN DFPT Γ-point phonons with their ground state (8 atoms, 392 k-points): 4.2 min on 16 vCPUs (AMD EPYC).", "Our DFT code, r²SCAN DFPT Raman tensors and χ⁽²⁾ with their ground state, 2 runs (8 atoms, 6×6×6 non-uniform k-mesh for the field's response in a reduced basis): 5.6 min (6×6×6 k-mesh) and 6.4 min (5×5×5 k-mesh) on 16 vCPUs (AMD EPYC).", "Together these used 4.9 vCPU-hours."]}}